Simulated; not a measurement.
{"material": "amorphous Hf₀.₉P₀.₁O₂.₀₅ on GaN", "family": "amorphous insulators on GaN and silicon carbide", "design": {"channel": "GaN", "host": "Hf", "guest": "P", "share": 0.1, "nitrogen": 0}, "what": "one periodic stack of amorphous Hf₀.₉P₀.₁O₂.₀₅ and GaN(0001), with two interfaces", "formula": "Ga120Hf32H18N120O83P4", "method": "Quenched from the melt with the learned potential PET-MAD, and partly relaxed in r²SCAN with the channel's inner planes held. The barriers use this stack's line-up, HSE06 edges for the channel, and dielectric-dependent PBE0 edges for the vibrating glass. The channel is two mirrored halves, whose backs are capped with hydrogen and face each other across a gap.", "check_against_measurements": {"summary": "Barriers for holes were compared with 18 photoemission values from three groups, mostly of simple oxides on GaN. A change of insulator within one group's values was 0.63 eV off, against 1.03 eV for predicting no change, but among the metal oxides alone it was hardly better than predicting no change. Barriers for electrons failed the same check (1.6 eV off, no better than no change), and oxynitrides, the interface's own dipole and the other properties are unchecked.", "properties": {"barrier for holes": {"bar": "missed, with an error in a change of 0.63 eV, where 0.5 was allowed and predicting no change gives 1.03", "least_change_taken_as_resolved": "0.65 eV"}}, "failed": {"barrier for electrons": "an error in a change of 1.63 eV, against a bar of 0.50 and 1.60 for predicting no change"}}, "known_limit": "Against 12 measured cases on GaN and SiC, ten of this method's conduction edges were within about 0.8 eV, as often high as low. MgO's was about 3 eV too low, and that of an oxide of Al and Ti 1.5 eV too high. So a change in the barrier for electrons between insulators was no better than predicting none.", "caveats": ["By our own rule, a cell is partly crystallised if its cations' strongest Bragg peak is over half a perfect crystal's. Glassy ones have 0.15 to 0.4 of it, and some lie between.", "The hybrid's gaps of these glasses can miss those of real films by about 2 eV either way. Silica's is 9.9 eV against a measured 8.9 (Afanas'ev and Stesmans, 2000), and MgO's barriers on GaN are 2.3 eV for holes and 0.1 for electrons, against a measured 1.2 and 2.8 (Supardan and colleagues, 2019)."], "against_photoemission": "This very pair wasn't compared. In the check's HfO₂ on GaN, the barrier for holes is 0.31 eV above the median of 2 series of measurements (whose values span 1.3 eV). This design may miss by another amount.", "quench_ps": 13.8, "partly_crystallised": false, "strongest_bragg_peak_of_the_cations": 0.236, "barriers_ev": {"electrons": 1.833, "holes": 1.408}, "r2scan_gap_at_one_k_point_ev": 2.386, "largest_force_left_ev_angstrom": 0.16, "structure_from_learned_potential": {"lattice_angstrom": [[9.567, 5.524, 0.0], [-9.567, 5.524, 0.0], [0.0, 0.0, 46.398]], "sites_fractional": [["Ga", 0.9999, 0.4899, 0.6095], ["Ga", 0.1637, 0.8316, 0.6027], ["Ga", 0.9964, 0.0027, 0.6018], ["Ga", 0.1661, 0.33, 0.603], ["Ga", 0.3297, 0.6664, 0.6055], ["Ga", 0.3281, 0.1633, 0.6051], ["Ga", 0.497, 0.499, 0.5976], ["Ga", 0.6644, 0.8345, 0.609], ["Ga", 0.4969, 0.9969, 0.6066], ["Ga", 0.6645, 0.3341, 0.6044], ["Ga", 0.8337, 0.6674, 0.6061], ["Ga", 0.8295, 0.1606, 0.6016], ["N", 0.1593, 0.6596, 0.5918], ["N", 0.3327, 0.9991, 0.5909], ["N", 0.1677, 0.1668, 0.5893], ["N", 0.333, 0.5033, 0.5897], ["N", 0.4986, 0.8312, 0.5921], ["N", 0.497, 0.3315, 0.5905], ["N", 0.6657, 0.6673, 0.5922], ["N", 0.8245, 0.9916, 0.5895], ["N", 0.6601, 0.1656, 0.5914], ["N", 0.8366, 0.4994, 0.5933], ["N", 0.9976, 0.8323, 0.5899], ["N", 0.9985, 0.3302, 0.5905], ["Ga", 0.1649, 0.6647, 0.5494], ["Ga", 0.3339, 0.9999, 0.549], ["Ga", 0.1672, 0.1668, 0.5481], ["Ga", 0.3321, 0.501, 0.5477], ["Ga", 0.5005, 0.8332, 0.5499], ["Ga", 0.4994, 0.3314, 0.548], ["Ga", 0.6689, 0.6696, 0.549], ["Ga", 0.8316, 0.998, 0.5483], ["Ga", 0.6647, 0.1659, 0.549], ["Ga", 0.8354, 0.5006, 0.5501], ["Ga", 0.9999, 0.8331, 0.5485], ["Ga", 0.9999, 0.334, 0.5488], ["N", 0.0, 0.5, 0.5349], ["N", 0.1667, 0.8333, 0.5349], ["N", 0.0, 0.0, 0.5349], ["N", 0.1667, 0.3333, 0.5349], ["N", 0.3333, 0.6667, 0.5349], ["N", 0.3333, 0.1667, 0.5349], ["N", 0.5, 0.5, 0.5349], ["N", 0.6667, 0.8333, 0.5349], ["N", 0.5, 0.0, 0.5349], ["N", 0.6667, 0.3333, 0.5349], ["N", 0.8333, 0.6667, 0.5349], ["N", 0.8333, 0.1667, 0.5349], ["Ga", 0.0, 0.5, 0.4928], ["Ga", 0.1667, 0.8333, 0.4928], ["Ga", 0.0, 0.0, 0.4928], ["Ga", 0.1667, 0.3333, 0.4928], ["Ga", 0.3333, 0.6667, 0.4928], ["Ga", 0.3333, 0.1667, 0.4928], ["Ga", 0.5, 0.5, 0.4928], ["Ga", 0.6667, 0.8333, 0.4928], ["Ga", 0.5, 0.0, 0.4928], ["Ga", 0.6667, 0.3333, 0.4928], ["Ga", 0.8333, 0.6667, 0.4928], ["Ga", 0.8333, 0.1667, 0.4928], ["N", 0.1667, 0.6667, 0.479], ["N", 0.3333, 1.0, 0.479], ["N", 0.1667, 0.1667, 0.479], ["N", 0.3333, 0.5, 0.479], ["N", 0.5, 0.8333, 0.479], ["N", 0.5, 0.3333, 0.479], ["N", 0.6667, 0.6667, 0.479], ["N", 0.8333, 1.0, 0.479], ["N", 0.6667, 0.1667, 0.479], ["N", 0.8333, 0.5, 0.479], ["N", 0.0, 0.8333, 0.479], ["N", 1.0, 0.3333, 0.479], ["Ga", 0.1667, 0.6667, 0.4368], ["Ga", 0.3333, 1.0, 0.4368], ["Ga", 0.1667, 0.1667, 0.4368], ["Ga", 0.3333, 0.5, 0.4368], ["Ga", 0.5, 0.8333, 0.4368], ["Ga", 0.5, 0.3333, 0.4368], ["Ga", 0.6667, 0.6667, 0.4368], ["Ga", 0.8333, 1.0, 0.4368], ["Ga", 0.6667, 0.1667, 0.4368], ["Ga", 0.8333, 0.5, 0.4368], ["Ga", 0.0, 0.8333, 0.4368], ["Ga", 1.0, 0.3333, 0.4368], ["N", 0.0, 0.5, 0.423], ["N", 0.1667, 0.8333, 0.423], ["N", 0.0, 0.0, 0.423], ["N", 0.1667, 0.3333, 0.423], ["N", 0.3333, 0.6667, 0.423], ["N", 0.3333, 0.1667, 0.423], ["N", 0.5, 0.5, 0.423], ["N", 0.6667, 0.8333, 0.423], ["N", 0.5, 0.0, 0.423], ["N", 0.6667, 0.3333, 0.423], ["N", 0.8333, 0.6667, 0.423], ["N", 0.8333, 0.1667, 0.423], ["Ga", 0.0, 0.5, 0.3808], ["Ga", 0.1667, 0.8333, 0.3808], ["Ga", 0.0, 0.0, 0.3808], ["Ga", 0.1667, 0.3333, 0.3808], ["Ga", 0.3333, 0.6667, 0.3808], ["Ga", 0.3333, 0.1667, 0.3808], ["Ga", 0.5, 0.5, 0.3808], ["Ga", 0.6667, 0.8333, 0.3808], ["Ga", 0.5, 0.0, 0.3808], ["Ga", 0.6667, 0.3333, 0.3808], ["Ga", 0.8333, 0.6667, 0.3808], ["Ga", 0.8333, 0.1667, 0.3808], ["N", 0.1667, 0.6667, 0.367], ["N", 0.3333, 1.0, 0.367], ["N", 0.1667, 0.1667, 0.367], ["N", 0.3333, 0.5, 0.367], ["N", 0.5, 0.8333, 0.367], ["N", 0.5, 0.3333, 0.367], ["N", 0.6667, 0.6667, 0.367], ["N", 0.8333, 1.0, 0.367], ["N", 0.6667, 0.1667, 0.367], ["N", 0.8333, 0.5, 0.367], ["N", 0.0, 0.8333, 0.367], ["N", 1.0, 0.3333, 0.367], ["H", 0.3333, 1.0, 0.345], ["H", 0.1667, 0.1667, 0.345], ["H", 0.3333, 0.5, 0.345], ["H", 0.5, 0.8333, 0.345], ["H", 0.6667, 0.6667, 0.345], ["H", 0.6667, 0.1667, 0.345], ["H", 0.8333, 0.5, 0.345], ["H", 0.0, 0.8333, 0.345], ["H", 1.0, 0.3333, 0.345], ["Ga", 0.0048, 0.4969, 0.0018], ["Ga", 0.1648, 0.8292, 0.0011], ["Ga", 0.0071, 0.0004, 0.0017], ["Ga", 0.1693, 0.3302, 0.002], ["Ga", 0.3345, 0.6696, 0.9967], ["Ga", 0.3405, 0.1684, 0.0012], ["Ga", 0.5031, 0.5045, 0.9979], ["Ga", 0.6714, 0.8375, 0.9992], ["Ga", 0.5068, 0.0064, 0.9977], ["Ga", 0.6697, 0.3413, 0.9991], ["Ga", 0.8355, 0.6707, 0.0033], ["Ga", 0.8404, 0.17, 0.0035], ["N", 0.17, 0.6662, 0.0142], ["N", 0.3363, 0.9973, 0.0125], ["N", 0.1735, 0.1665, 0.0152], ["N", 0.3356, 0.5035, 0.0119], ["N", 0.5009, 0.8364, 0.0119], ["N", 0.5029, 0.3388, 0.0139], ["N", 0.6656, 0.6696, 0.0143], ["N", 0.8398, 0.0009, 0.0145], ["N", 0.6701, 0.1726, 0.0134], ["N", 0.8383, 0.502, 0.0136], ["N", 0.0037, 0.8341, 0.0158], ["N", 0.0063, 0.3341, 0.0161], ["Ga", 0.168, 0.6667, 0.0559], ["Ga", 0.3341, 0.9994, 0.0555], ["Ga", 0.1676, 0.1665, 0.0566], ["Ga", 0.3345, 0.5016, 0.0549], ["Ga", 0.4996, 0.8336, 0.0547], ["Ga", 0.5006, 0.3349, 0.0558], ["Ga", 0.6654, 0.667, 0.056], ["Ga", 0.8339, 0.9991, 0.0563], ["Ga", 0.6661, 0.1673, 0.0557], ["Ga", 0.8337, 0.4996, 0.056], ["Ga", 0.0009, 0.8337, 0.057], ["Ga", 0.0012, 0.3337, 0.0573], ["N", 0.0, 0.5, 0.0698], ["N", 0.1667, 0.8333, 0.0698], ["N", 0.0, 0.0, 0.0698], ["N", 0.1667, 0.3333, 0.0698], ["N", 0.3333, 0.6667, 0.0698], ["N", 0.3333, 0.1667, 0.0698], ["N", 0.5, 0.5, 0.0698], ["N", 0.6667, 0.8333, 0.0698], ["N", 0.5, 0.0, 0.0698], ["N", 0.6667, 0.3333, 0.0698], ["N", 0.8333, 0.6667, 0.0698], ["N", 0.8333, 0.1667, 0.0698], ["Ga", 0.0, 0.5, 0.112], ["Ga", 0.1667, 0.8333, 0.112], ["Ga", 0.0, 0.0, 0.112], ["Ga", 0.1667, 0.3333, 0.112], ["Ga", 0.3333, 0.6667, 0.112], ["Ga", 0.3333, 0.1667, 0.112], ["Ga", 0.5, 0.5, 0.112], ["Ga", 0.6667, 0.8333, 0.112], ["Ga", 0.5, 0.0, 0.112], ["Ga", 0.6667, 0.3333, 0.112], ["Ga", 0.8333, 0.6667, 0.112], ["Ga", 0.8333, 0.1667, 0.112], ["N", 0.1667, 0.6667, 0.1257], ["N", 0.3333, 1.0, 0.1257], ["N", 0.1667, 0.1667, 0.1257], ["N", 0.3333, 0.5, 0.1257], ["N", 0.5, 0.8333, 0.1257], ["N", 0.5, 0.3333, 0.1257], ["N", 0.6667, 0.6667, 0.1257], ["N", 0.8333, 1.0, 0.1257], ["N", 0.6667, 0.1667, 0.1257], ["N", 0.8333, 0.5, 0.1257], ["N", 0.0, 0.8333, 0.1257], ["N", 1.0, 0.3333, 0.1257], ["Ga", 0.1667, 0.6667, 0.1679], ["Ga", 0.3333, 1.0, 0.1679], ["Ga", 0.1667, 0.1667, 0.1679], ["Ga", 0.3333, 0.5, 0.1679], ["Ga", 0.5, 0.8333, 0.1679], ["Ga", 0.5, 0.3333, 0.1679], ["Ga", 0.6667, 0.6667, 0.1679], ["Ga", 0.8333, 1.0, 0.1679], ["Ga", 0.6667, 0.1667, 0.1679], ["Ga", 0.8333, 0.5, 0.1679], ["Ga", 0.0, 0.8333, 0.1679], ["Ga", 1.0, 0.3333, 0.1679], ["N", 0.0, 0.5, 0.1817], ["N", 0.1667, 0.8333, 0.1817], ["N", 0.0, 0.0, 0.1817], ["N", 0.1667, 0.3333, 0.1817], ["N", 0.3333, 0.6667, 0.1817], ["N", 0.3333, 0.1667, 0.1817], ["N", 0.5, 0.5, 0.1817], ["N", 0.6667, 0.8333, 0.1817], ["N", 0.5, 0.0, 0.1817], ["N", 0.6667, 0.3333, 0.1817], ["N", 0.8333, 0.6667, 0.1817], ["N", 0.8333, 0.1667, 0.1817], ["Ga", 0.0, 0.5, 0.2239], ["Ga", 0.1667, 0.8333, 0.2239], ["Ga", 0.0, 0.0, 0.2239], ["Ga", 0.1667, 0.3333, 0.2239], ["Ga", 0.3333, 0.6667, 0.2239], ["Ga", 0.3333, 0.1667, 0.2239], ["Ga", 0.5, 0.5, 0.2239], ["Ga", 0.6667, 0.8333, 0.2239], ["Ga", 0.5, 0.0, 0.2239], ["Ga", 0.6667, 0.3333, 0.2239], ["Ga", 0.8333, 0.6667, 0.2239], ["Ga", 0.8333, 0.1667, 0.2239], ["N", 0.1667, 0.6667, 0.2377], ["N", 0.3333, 1.0, 0.2377], ["N", 0.1667, 0.1667, 0.2377], ["N", 0.3333, 0.5, 0.2377], ["N", 0.5, 0.8333, 0.2377], ["N", 0.5, 0.3333, 0.2377], ["N", 0.6667, 0.6667, 0.2377], ["N", 0.8333, 1.0, 0.2377], ["N", 0.6667, 0.1667, 0.2377], ["N", 0.8333, 0.5, 0.2377], ["N", 0.0, 0.8333, 0.2377], ["N", 1.0, 0.3333, 0.2377], ["H", 0.3333, 1.0, 0.2597], ["H", 0.1667, 0.1667, 0.2597], ["H", 0.3333, 0.5, 0.2597], ["H", 0.5, 0.8333, 0.2597], ["H", 0.6667, 0.6667, 0.2597], ["H", 0.6667, 0.1667, 0.2597], ["H", 0.8333, 0.5, 0.2597], ["H", 0.0, 0.8333, 0.2597], ["H", 1.0, 0.3333, 0.2597], ["O", 0.9603, 0.4452, 0.8046], ["Hf", 0.3294, 0.1764, 0.6846], ["O", 0.6502, 0.3681, 0.6434], ["Hf", 0.8362, 0.4297, 0.8999], ["O", 0.6341, 0.24, 0.804], ["O", 0.8668, 0.8664, 0.6975], ["O", 0.3528, 0.4345, 0.6893], ["O", 0.099, 0.5317, 0.7311], ["O", 0.8166, 0.0701, 0.6982], ["O", 0.982, 0.8034, 0.867], ["O", 0.0585, 0.2953, 0.6923], ["O", 0.6297, 0.4112, 0.9067], ["O", 0.4842, 0.8559, 0.8611], ["O", 0.5261, 0.0688, 0.8918], ["Hf", 0.7102, 0.0453, 0.9388], ["O", 0.1515, 0.2854, 0.9627], ["O", 0.0878, 0.0335, 0.7476], ["Hf", 0.6815, 0.8533, 0.6893], ["O", 0.4729, 0.965, 0.6458], ["Hf", 0.8118, 0.6588, 0.7111], ["O", 0.1187, 0.782, 0.9617], ["O", 0.2509, 0.8419, 0.7487], ["O", 0.8929, 0.8968, 0.806], ["O", 0.3697, 0.5412, 0.7458], ["O", 0.8285, 0.7019, 0.9647], ["Hf", 0.7943, 0.9877, 0.8214], ["Hf", 0.7989, 0.2882, 0.8262], ["O", 0.2033, 0.584, 0.7831], ["O", 0.0408, 0.4666, 0.9089], ["P", 0.122, 0.8052, 0.8725], ["O", 0.698, 0.9664, 0.7829], ["O", 0.2268, 0.9353, 0.8555], ["Hf", 0.5259, 0.6922, 0.8529], ["O", 0.3577, 0.168, 0.9613], ["O", 0.6983, 0.0853, 0.8512], ["O", 0.3388, 0.1695, 0.644], ["P", 0.6203, 0.8408, 0.7622], ["O", 0.3278, 0.2484, 0.7286], ["O", 0.7556, 0.529, 0.7975], ["Hf", 0.0209, 0.3082, 0.9351], ["O", 0.209, 0.3631, 0.7964], ["O", 0.8477, 0.7069, 0.6445], ["O", 0.3305, 0.7154, 0.6989], ["O", 0.0871, 0.3991, 0.8494], ["O", 0.2045, 0.3154, 0.911], ["O", 0.3119, 0.9902, 0.6961], ["P", 0.5877, 0.9951, 0.8754], ["Hf", 0.1376, 0.8988, 0.7274], ["Hf", 0.141, 0.568, 0.8265], ["O", 0.4694, 0.7589, 0.7749], ["O", 0.0018, 0.4387, 0.6493], ["Hf", 0.2182, 0.478, 0.671], ["O", 0.573, 0.6357, 0.8163], ["O", 0.5365, 0.3367, 0.6918], ["O", 0.6238, 0.6538, 0.7027], ["O", 0.547, 0.0608, 0.9574], ["O", 0.3694, 0.2031, 0.9096], ["O", 0.6817, 0.8885, 0.9615], ["Hf", 0.0051, 0.8701, 0.6613], ["O", 0.7321, 0.8513, 0.8554], ["Hf", 0.3143, 0.8378, 0.6676], ["O", 0.1213, 0.0574, 0.692], ["Hf", 0.6842, 0.5777, 0.9349], ["Hf", 0.1243, 0.2569, 0.8334], ["O", 0.3059, 0.3122, 0.852], ["P", 0.6709, 0.3657, 0.6757], ["O", 0.6931, 0.7533, 0.7631], ["O", 0.0306, 0.7617, 0.6964], ["O", 0.7999, 0.7797, 0.9144], ["O", 0.2969, 0.6592, 0.645], ["O", 0.0278, 0.4735, 0.9627], ["O", 0.7488, 0.2505, 0.9207], ["Hf", 0.0118, 0.4041, 0.763], ["Hf", 0.8509, 0.7206, 0.7843], ["O", 0.5069, 0.5752, 0.8867], ["Hf", 0.4718, 0.4651, 0.724], ["Hf", 0.5394, 0.2175, 0.932], ["Hf", 0.8784, 0.9518, 0.8892], ["O", 0.1169, 0.6744, 0.8595], ["O", 0.18, 0.1183, 0.8055], ["Hf", 0.0787, 0.9392, 0.8272], ["O", 0.0556, 0.2474, 0.7503], ["O", 0.2117, 0.3631, 0.6403], ["Hf", 0.1395, 0.6413, 0.9372], ["O", 0.8128, 0.4022, 0.8591], ["O", 0.7017, 0.2503, 0.6843], ["O", 0.1517, 0.8025, 0.9052], ["O", 0.9137, 0.1885, 0.8142], ["O", 0.6707, 0.5042, 0.7385], ["O", 0.6535, 0.374, 0.9602], ["O", 0.9133, 0.1179, 0.9152], ["Hf", 0.3802, 0.3693, 0.8894], ["O", 0.0055, 0.0202, 0.6403], ["O", 0.1589, 0.837, 0.6433], ["Hf", 0.8776, 0.2543, 0.6713], ["Hf", 0.0024, 0.1155, 0.7144], ["O", 0.7931, 0.5033, 0.6861], ["Hf", 0.224, 0.2255, 0.7672], ["Hf", 0.6583, 0.3748, 0.7723], ["O", 0.8641, 0.188, 0.9642], ["Hf", 0.2871, 0.6859, 0.7418], ["O", 0.8155, 0.3542, 0.7559], ["O", 0.3402, 0.6068, 0.831], ["O", 0.8102, 0.1348, 0.6398], ["O", 0.6507, 0.8272, 0.6486], ["O", 0.9384, 0.7409, 0.7463], ["O", 0.4439, 0.3856, 0.7746], ["Hf", 0.9886, 0.8205, 0.9354], ["O", 0.3069, 0.6775, 0.9572], ["O", 0.6053, 0.8778, 0.7313], ["O", 0.6712, 0.9559, 0.8978], ["O", 0.0488, 0.9914, 0.963], ["Hf", 0.1973, 0.1546, 0.937], ["O", 0.5233, 0.5328, 0.9583], ["O", 0.9929, 0.0578, 0.8517], ["Hf", 0.4001, 0.5487, 0.7909], ["O", 0.9026, 0.6064, 0.9228], ["O", 0.067, 0.9954, 0.9094], ["O", 0.0351, 0.7759, 0.8044]]}, "structure_after_r2scan": {"lattice_angstrom": [[9.567, 5.524, 0.0], [-9.567, 5.524, 0.0], [0.0, 0.0, 46.398]], "sites_fractional": [["Ga", 0.0017, 0.4908, 0.6091], ["Ga", 0.1667, 0.8324, 0.6024], ["Ga", 0.9992, 0.0032, 0.6022], ["Ga", 0.1696, 0.3322, 0.6035], ["Ga", 0.3327, 0.669, 0.6041], ["Ga", 0.3295, 0.1636, 0.605], ["Ga", 0.4978, 0.4999, 0.5984], ["Ga", 0.6672, 0.8354, 0.609], ["Ga", 0.5, 0.999, 0.6064], ["Ga", 0.6663, 0.3337, 0.6044], ["Ga", 0.8354, 0.667, 0.6051], ["Ga", 0.8325, 0.1623, 0.6022], ["N", 0.1609, 0.6606, 0.5913], ["N", 0.3352, 0.0002, 0.5907], ["N", 0.1694, 0.168, 0.5894], ["N", 0.335, 0.5051, 0.5893], ["N", 0.5024, 0.8339, 0.5918], ["N", 0.4988, 0.3325, 0.5908], ["N", 0.6669, 0.6679, 0.5921], ["N", 0.8276, 0.9934, 0.5898], ["N", 0.6636, 0.1666, 0.5913], ["N", 0.8372, 0.4983, 0.5928], ["N", 0.0007, 0.8335, 0.5897], ["N", 0.0015, 0.331, 0.5906], ["Ga", 0.1648, 0.6648, 0.5492], ["Ga", 0.3342, 0.0001, 0.5489], ["Ga", 0.1672, 0.1669, 0.5483], ["Ga", 0.3324, 0.501, 0.5477], ["Ga", 0.5013, 0.8339, 0.5497], ["Ga", 0.4996, 0.3317, 0.5483], ["Ga", 0.6685, 0.6695, 0.549], ["Ga", 0.8319, 0.9983, 0.5486], ["Ga", 0.6653, 0.1659, 0.5491], ["Ga", 0.8354, 0.5001, 0.5499], ["Ga", 0.0004, 0.8336, 0.5484], ["Ga", 0.0004, 0.334, 0.5489], ["N", 0.0, 0.5, 0.5349], ["N", 0.1667, 0.8333, 0.5349], ["N", 0.0, 0.0, 0.5349], ["N", 0.1667, 0.3333, 0.5349], ["N", 0.3333, 0.6667, 0.5349], ["N", 0.3333, 0.1667, 0.5349], ["N", 0.5, 0.5, 0.5349], ["N", 0.6667, 0.8333, 0.5349], ["N", 0.5, 0.0, 0.5349], ["N", 0.6667, 0.3333, 0.5349], ["N", 0.8333, 0.6667, 0.5349], ["N", 0.8333, 0.1667, 0.5349], ["Ga", 0.0, 0.5, 0.4928], ["Ga", 0.1667, 0.8333, 0.4928], ["Ga", 0.0, 0.0, 0.4928], ["Ga", 0.1667, 0.3333, 0.4928], ["Ga", 0.3333, 0.6667, 0.4928], ["Ga", 0.3333, 0.1667, 0.4928], ["Ga", 0.5, 0.5, 0.4928], ["Ga", 0.6667, 0.8333, 0.4928], ["Ga", 0.5, 0.0, 0.4928], ["Ga", 0.6667, 0.3333, 0.4928], ["Ga", 0.8333, 0.6667, 0.4928], ["Ga", 0.8333, 0.1667, 0.4928], ["N", 0.1667, 0.6667, 0.479], ["N", 0.3333, 1.0, 0.479], ["N", 0.1667, 0.1667, 0.479], ["N", 0.3333, 0.5, 0.479], ["N", 0.5, 0.8333, 0.479], ["N", 0.5, 0.3333, 0.479], ["N", 0.6667, 0.6667, 0.479], ["N", 0.8333, 1.0, 0.479], ["N", 0.6667, 0.1667, 0.479], ["N", 0.8333, 0.5, 0.479], ["N", 0.0, 0.8333, 0.479], ["N", 1.0, 0.3333, 0.479], ["Ga", 0.1667, 0.6667, 0.4368], ["Ga", 0.3333, 1.0, 0.4368], ["Ga", 0.1667, 0.1667, 0.4368], ["Ga", 0.3333, 0.5, 0.4368], ["Ga", 0.5, 0.8333, 0.4368], ["Ga", 0.5, 0.3333, 0.4368], ["Ga", 0.6667, 0.6667, 0.4368], ["Ga", 0.8333, 1.0, 0.4368], ["Ga", 0.6667, 0.1667, 0.4368], ["Ga", 0.8333, 0.5, 0.4368], ["Ga", 0.0, 0.8333, 0.4368], ["Ga", 1.0, 0.3333, 0.4368], ["N", 0.0, 0.5, 0.423], ["N", 0.1667, 0.8333, 0.423], ["N", 0.0, 0.0, 0.423], ["N", 0.1667, 0.3333, 0.423], ["N", 0.3333, 0.6667, 0.423], ["N", 0.3333, 0.1667, 0.423], ["N", 0.5, 0.5, 0.423], ["N", 0.6667, 0.8333, 0.423], ["N", 0.5, 0.0, 0.423], ["N", 0.6667, 0.3333, 0.423], ["N", 0.8333, 0.6667, 0.423], ["N", 0.8333, 0.1667, 0.423], ["Ga", 0.0, 0.5, 0.3808], ["Ga", 0.1667, 0.8333, 0.3808], ["Ga", 0.0, 0.0, 0.3808], ["Ga", 0.1667, 0.3333, 0.3808], ["Ga", 0.3333, 0.6667, 0.3808], ["Ga", 0.3333, 0.1667, 0.3808], ["Ga", 0.5, 0.5, 0.3808], ["Ga", 0.6667, 0.8333, 0.3808], ["Ga", 0.5, 0.0, 0.3808], ["Ga", 0.6667, 0.3333, 0.3808], ["Ga", 0.8333, 0.6667, 0.3808], ["Ga", 0.8333, 0.1667, 0.3808], ["N", 0.1667, 0.6667, 0.367], ["N", 0.3333, 1.0, 0.367], ["N", 0.1667, 0.1667, 0.367], ["N", 0.3333, 0.5, 0.367], ["N", 0.5, 0.8333, 0.367], ["N", 0.5, 0.3333, 0.367], ["N", 0.6667, 0.6667, 0.367], ["N", 0.8333, 1.0, 0.367], ["N", 0.6667, 0.1667, 0.367], ["N", 0.8333, 0.5, 0.367], ["N", 0.0, 0.8333, 0.367], ["N", 1.0, 0.3333, 0.367], ["H", 0.3333, 1.0, 0.345], ["H", 0.1667, 0.1667, 0.345], ["H", 0.3333, 0.5, 0.345], ["H", 0.5, 0.8333, 0.345], ["H", 0.6667, 0.6667, 0.345], ["H", 0.6667, 0.1667, 0.345], ["H", 0.8333, 0.5, 0.345], ["H", 0.0, 0.8333, 0.345], ["H", 1.0, 0.3333, 0.345], ["Ga", 0.0016, 0.4976, 0.002], ["Ga", 0.1602, 0.8284, 0.0012], ["Ga", 0.0041, 0.0006, 0.0019], ["Ga", 0.1659, 0.3303, 0.0022], ["Ga", 0.3316, 0.6696, 0.9969], ["Ga", 0.337, 0.1682, 0.0015], ["Ga", 0.5002, 0.5039, 0.9975], ["Ga", 0.6685, 0.8378, 0.999], ["Ga", 0.5028, 0.0055, 0.9977], ["Ga", 0.6661, 0.34, 0.9991], ["Ga", 0.8305, 0.6705, 0.0021], ["Ga", 0.8375, 0.1702, 0.0034], ["N", 0.1675, 0.6665, 0.0143], ["N", 0.3327, 0.9966, 0.0126], ["N", 0.1707, 0.1666, 0.0153], ["N", 0.3329, 0.5034, 0.0119], ["N", 0.4981, 0.8363, 0.012], ["N", 0.5, 0.3386, 0.014], ["N", 0.662, 0.6694, 0.0142], ["N", 0.837, 0.0013, 0.0144], ["N", 0.6669, 0.1715, 0.0134], ["N", 0.835, 0.5029, 0.0133], ["N", 0.9992, 0.8329, 0.0156], ["N", 0.0031, 0.3344, 0.0161], ["Ga", 0.1677, 0.6668, 0.056], ["Ga", 0.3336, 0.9992, 0.0555], ["Ga", 0.1673, 0.1666, 0.0567], ["Ga", 0.3343, 0.5016, 0.0549], ["Ga", 0.4992, 0.8336, 0.0547], ["Ga", 0.5002, 0.335, 0.0557], ["Ga", 0.665, 0.6669, 0.0558], ["Ga", 0.8335, 0.9992, 0.0562], ["Ga", 0.6657, 0.1673, 0.0557], ["Ga", 0.8333, 0.5001, 0.0558], ["Ga", 1.0, 0.8332, 0.0569], ["Ga", 0.0008, 0.3337, 0.0573], ["N", 0.0, 0.5, 0.0698], ["N", 0.1667, 0.8333, 0.0698], ["N", 0.0, 0.0, 0.0698], ["N", 0.1667, 0.3333, 0.0698], ["N", 0.3333, 0.6667, 0.0698], ["N", 0.3333, 0.1667, 0.0698], ["N", 0.5, 0.5, 0.0698], ["N", 0.6667, 0.8333, 0.0698], ["N", 0.5, 0.0, 0.0698], ["N", 0.6667, 0.3333, 0.0698], ["N", 0.8333, 0.6667, 0.0698], ["N", 0.8333, 0.1667, 0.0698], ["Ga", 0.0, 0.5, 0.112], ["Ga", 0.1667, 0.8333, 0.112], ["Ga", 0.0, 0.0, 0.112], ["Ga", 0.1667, 0.3333, 0.112], ["Ga", 0.3333, 0.6667, 0.112], ["Ga", 0.3333, 0.1667, 0.112], ["Ga", 0.5, 0.5, 0.112], ["Ga", 0.6667, 0.8333, 0.112], ["Ga", 0.5, 0.0, 0.112], ["Ga", 0.6667, 0.3333, 0.112], ["Ga", 0.8333, 0.6667, 0.112], ["Ga", 0.8333, 0.1667, 0.112], ["N", 0.1667, 0.6667, 0.1257], ["N", 0.3333, 1.0, 0.1257], ["N", 0.1667, 0.1667, 0.1257], ["N", 0.3333, 0.5, 0.1257], ["N", 0.5, 0.8333, 0.1257], ["N", 0.5, 0.3333, 0.1257], ["N", 0.6667, 0.6667, 0.1257], ["N", 0.8333, 1.0, 0.1257], ["N", 0.6667, 0.1667, 0.1257], ["N", 0.8333, 0.5, 0.1257], ["N", 0.0, 0.8333, 0.1257], ["N", 1.0, 0.3333, 0.1257], ["Ga", 0.1667, 0.6667, 0.1679], ["Ga", 0.3333, 1.0, 0.1679], ["Ga", 0.1667, 0.1667, 0.1679], ["Ga", 0.3333, 0.5, 0.1679], ["Ga", 0.5, 0.8333, 0.1679], ["Ga", 0.5, 0.3333, 0.1679], ["Ga", 0.6667, 0.6667, 0.1679], ["Ga", 0.8333, 1.0, 0.1679], ["Ga", 0.6667, 0.1667, 0.1679], ["Ga", 0.8333, 0.5, 0.1679], ["Ga", 0.0, 0.8333, 0.1679], ["Ga", 1.0, 0.3333, 0.1679], ["N", 0.0, 0.5, 0.1817], ["N", 0.1667, 0.8333, 0.1817], ["N", 0.0, 0.0, 0.1817], ["N", 0.1667, 0.3333, 0.1817], ["N", 0.3333, 0.6667, 0.1817], ["N", 0.3333, 0.1667, 0.1817], ["N", 0.5, 0.5, 0.1817], ["N", 0.6667, 0.8333, 0.1817], ["N", 0.5, 0.0, 0.1817], ["N", 0.6667, 0.3333, 0.1817], ["N", 0.8333, 0.6667, 0.1817], ["N", 0.8333, 0.1667, 0.1817], ["Ga", 0.0, 0.5, 0.2239], ["Ga", 0.1667, 0.8333, 0.2239], ["Ga", 0.0, 0.0, 0.2239], ["Ga", 0.1667, 0.3333, 0.2239], ["Ga", 0.3333, 0.6667, 0.2239], ["Ga", 0.3333, 0.1667, 0.2239], ["Ga", 0.5, 0.5, 0.2239], ["Ga", 0.6667, 0.8333, 0.2239], ["Ga", 0.5, 0.0, 0.2239], ["Ga", 0.6667, 0.3333, 0.2239], ["Ga", 0.8333, 0.6667, 0.2239], ["Ga", 0.8333, 0.1667, 0.2239], ["N", 0.1667, 0.6667, 0.2377], ["N", 0.3333, 1.0, 0.2377], ["N", 0.1667, 0.1667, 0.2377], ["N", 0.3333, 0.5, 0.2377], ["N", 0.5, 0.8333, 0.2377], ["N", 0.5, 0.3333, 0.2377], ["N", 0.6667, 0.6667, 0.2377], ["N", 0.8333, 1.0, 0.2377], ["N", 0.6667, 0.1667, 0.2377], ["N", 0.8333, 0.5, 0.2377], ["N", 0.0, 0.8333, 0.2377], ["N", 1.0, 0.3333, 0.2377], ["H", 0.3333, 1.0, 0.2597], ["H", 0.1667, 0.1667, 0.2597], ["H", 0.3333, 0.5, 0.2597], ["H", 0.5, 0.8333, 0.2597], ["H", 0.6667, 0.6667, 0.2597], ["H", 0.6667, 0.1667, 0.2597], ["H", 0.8333, 0.5, 0.2597], ["H", 0.0, 0.8333, 0.2597], ["H", 1.0, 0.3333, 0.2597], ["O", 0.9558, 0.4566, 0.8021], ["Hf", 0.3325, 0.1612, 0.6844], ["O", 0.6458, 0.3467, 0.644], ["Hf", 0.8238, 0.4323, 0.9008], ["O", 0.656, 0.243, 0.805], ["O", 0.8752, 0.8501, 0.6947], ["O", 0.3922, 0.4923, 0.6867], ["O", 0.0902, 0.5315, 0.7328], ["O", 0.8596, 0.0813, 0.6972], ["O", 0.9746, 0.8076, 0.8674], ["O", 0.0835, 0.3231, 0.6924], ["O", 0.6145, 0.413, 0.9068], ["O", 0.488, 0.872, 0.8595], ["O", 0.5261, 0.0815, 0.89], ["Hf", 0.7038, 0.0487, 0.9392], ["O", 0.1421, 0.2852, 0.9633], ["O", 0.1127, 0.0458, 0.7482], ["Hf", 0.7081, 0.8645, 0.6891], ["O", 0.479, 0.9738, 0.6456], ["Hf", 0.8186, 0.6529, 0.7113], ["O", 0.1062, 0.7781, 0.9622], ["O", 0.2487, 0.839, 0.749], ["O", 0.8872, 0.8884, 0.8074], ["O", 0.3814, 0.5095, 0.7517], ["O", 0.8149, 0.7051, 0.964], ["Hf", 0.7981, 0.9927, 0.8212], ["Hf", 0.8166, 0.2985, 0.8281], ["O", 0.2098, 0.5887, 0.7841], ["O", 0.0297, 0.4709, 0.9093], ["P", 0.1141, 0.8099, 0.8737], ["O", 0.6902, 0.9603, 0.7844], ["O", 0.2206, 0.9403, 0.8571], ["Hf", 0.522, 0.702, 0.8557], ["O", 0.3485, 0.1664, 0.9616], ["O", 0.7113, 0.0972, 0.8523], ["O", 0.3348, 0.1625, 0.6439], ["P", 0.6289, 0.8457, 0.7609], ["O", 0.2916, 0.2657, 0.7192], ["O", 0.7372, 0.5229, 0.7955], ["Hf", 0.0161, 0.3137, 0.9352], ["O", 0.2475, 0.3717, 0.7987], ["O", 0.8525, 0.6974, 0.6433], ["O", 0.3234, 0.7096, 0.699], ["O", 0.0747, 0.4033, 0.845], ["O", 0.2038, 0.3253, 0.9124], ["O", 0.3237, 0.9853, 0.6974], ["P", 0.5908, 0.0077, 0.8749], ["Hf", 0.1356, 0.8955, 0.727], ["Hf", 0.1314, 0.5833, 0.8258], ["O", 0.469, 0.7625, 0.7687], ["O", 0.0073, 0.4432, 0.6485], ["Hf", 0.236, 0.4954, 0.6696], ["O", 0.5599, 0.6412, 0.819], ["O", 0.5367, 0.3262, 0.6924], ["O", 0.6384, 0.6637, 0.705], ["O", 0.536, 0.0563, 0.9571], ["O", 0.3592, 0.203, 0.9099], ["O", 0.6764, 0.8912, 0.9614], ["Hf", 0.0071, 0.8597, 0.6607], ["O", 0.728, 0.8572, 0.8557], ["Hf", 0.3223, 0.8409, 0.6672], ["O", 0.1251, 0.0391, 0.6923], ["Hf", 0.6723, 0.5912, 0.9321], ["Hf", 0.1297, 0.2629, 0.8327], ["O", 0.3046, 0.3294, 0.8548], ["P", 0.673, 0.3556, 0.6761], ["O", 0.6955, 0.7541, 0.7644], ["O", 0.0382, 0.753, 0.6963], ["O", 0.795, 0.7932, 0.9143], ["O", 0.3076, 0.671, 0.6435], ["O", 0.0227, 0.4774, 0.9628], ["O", 0.7392, 0.2513, 0.9209], ["Hf", 0.0002, 0.3947, 0.7628], ["Hf", 0.8498, 0.7146, 0.7846], ["O", 0.5127, 0.5886, 0.8905], ["Hf", 0.4817, 0.469, 0.7211], ["Hf", 0.5292, 0.2167, 0.9328], ["Hf", 0.8772, 0.9622, 0.889], ["O", 0.1113, 0.6802, 0.8612], ["O", 0.1733, 0.1204, 0.8061], ["Hf", 0.076, 0.94, 0.8272], ["O", 0.0684, 0.2579, 0.752], ["O", 0.2265, 0.3704, 0.6402], ["Hf", 0.1362, 0.6454, 0.9376], ["O", 0.8154, 0.4136, 0.8598], ["O", 0.7119, 0.2476, 0.686], ["O", 0.1408, 0.806, 0.9066], ["O", 0.9216, 0.1924, 0.8116], ["O", 0.6764, 0.5008, 0.738], ["O", 0.6445, 0.3666, 0.9606], ["O", 0.9095, 0.1269, 0.9146], ["Hf", 0.383, 0.3782, 0.8921], ["O", 0.0092, 0.0136, 0.6407], ["O", 0.1683, 0.8377, 0.6429], ["Hf", 0.8929, 0.2614, 0.6722], ["Hf", 0.0523, 0.1524, 0.7143], ["O", 0.7913, 0.4984, 0.6847], ["Hf", 0.2472, 0.2355, 0.7669], ["Hf", 0.6556, 0.3571, 0.7711], ["O", 0.8582, 0.1903, 0.9641], ["Hf", 0.2786, 0.6859, 0.7411], ["O", 0.809, 0.3323, 0.7524], ["O", 0.3322, 0.6279, 0.8338], ["O", 0.8214, 0.1442, 0.6405], ["O", 0.6604, 0.8319, 0.6488], ["O", 0.9429, 0.7467, 0.7468], ["O", 0.448, 0.2917, 0.7656], ["Hf", 0.9793, 0.8234, 0.9356], ["O", 0.3022, 0.6789, 0.9573], ["O", 0.6388, 0.8988, 0.7304], ["O", 0.6646, 0.961, 0.8982], ["O", 0.0434, 0.993, 0.9633], ["Hf", 0.1903, 0.1576, 0.9374], ["O", 0.5151, 0.5308, 0.9579], ["O", 0.9925, 0.0638, 0.8514], ["Hf", 0.3914, 0.5753, 0.794], ["O", 0.8833, 0.6102, 0.922], ["O", 0.0609, 0.0006, 0.9096], ["O", 0.0356, 0.7702, 0.8059]]}, "definitions": "The barrier for holes is the channel's valence edge less the insulator's, and that for electrons is the insulator's conduction edge less the channel's. By our own rule, the glass's valence edge passes over one filled level for every 20 anions, which in oxides usually puts it 0.2 to 0.7 eV under the highest, and with nitrogen can put it further. Its conduction edge passes over up to as many empty levels that are spread over fewer than ten atoms.", "run_times": ["r²SCAN and HSE06 on the channel's crystal (4 atoms): 11 s on 16 vCPUs (Intel Xeon).", "melt, quench and vibrations of the glass with PET-MAD, 6 runs (110 atoms): 2,249 to 2,726 s each on 4 vCPUs (AMD EPYC).", "r²SCAN relaxation of the glass in the DFT code, 6 runs (110 atoms): 255 to 842 s each on 16 vCPUs (AMD EPYC).", "levels of the glass in the DFT code, once with HSE06 and twice with dielectric-dependent PBE0, 6 runs (110 atoms): 584 to 987 s each on 16 vCPUs (AMD EPYC, Intel Xeon).", "melt and quench of the insulator on the channel with PET-MAD, 10 runs (287 atoms): 633 to 1,623 s each on 16 vCPUs (AMD EPYC, Intel Xeon).", "r²SCAN relaxation of the stack in the DFT code, 10 runs (377 atoms): 579 to 1,246 s each on 16 vCPUs (AMD EPYC)."]}